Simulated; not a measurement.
{"formula": "GaP", "space_group": "F-43m", "property": "a structure, formation energy and energy above competing phases from up to four learned potentials", "method": {"name": "a look by learned potentials, starting from the crystal as relaxed in r²SCAN", "program": "UPET 0.3.1; MACE 0.3.16; ASE 3.30", "run_in": "the learned potential PET-MAD", "as_run": ["Learned potentials relaxed the crystal again, with its symmetry kept, so the structure and all values here come from their relaxations and not from DFT's. They give no moments and no gap. This is PET-MAD's structure."], "in_general": "Up to four learned potentials, and not DFT, relax the crystal, its elements and its likeliest competing phases: PET-MAD 1.6 and PET-OMATPES, which learned r²SCAN, and PET-OMat and MACE-MPA-0, which learned PBE. The first that suits it gives the values. None has dispersion or tells magnetic orders apart. For nine in ten dense, nonmagnetic crystals, volume was within 1% of r²SCAN's, and energy above competing phases within 25 meV per atom. ASE relaxes each structure, and our own scripts compare their energies. A gas is taken as a solid, with a fixed correction to r²SCAN's gas in the potentials that learned that functional."}, "notes": ["potential | learned from | space group | volume (Å³ per atom) | formation energy (eV per atom) | height above the lowest mixture (meV per atom) | height above the formula's lowest other listed structure (meV per atom)", "Fixed settings of the potentials' relaxations of a crystal and its competing phases, unless a run says otherwise: BFGS moves the atoms and the cell together, in steps of up to 0.15 Å, until the forces are under 0.003 eV/Å or ten energies in a row lie within 0.04 meV per atom. It stops after 300 steps, or fewer in a cell of over 20 atoms, and has then settled only if its energy moved by under 2 meV per atom in the last fifth of those steps."], "values": {"volume_in_a_learned_potential_at_its_own_relaxed_structure_in_Å³_per_atom": 20.22, "formation_energy_in_a_learned_potential_at_its_own_relaxed_structures_in_eV_per_atom": -0.521, "energy_above_competing_phases_in_a_learned_potential_at_its_own_relaxed_structures_in_meV_per_atom": -450}, "structure": {"cell": {"a": 5.451}, "sites": [["Ga", "4a", 0, 0, 0], ["P", "4c", 0.25, 0.25, 0.25]], "relaxed_in": "r²SCAN", "starting_structure": "a measured one from the Crystallography Open Database"}, "notes_on_the_results": {"notes": ["Learned potentials relaxed the crystal again, with its symmetry kept, so the structure and all values here come from their relaxations and not from DFT's. They give no moments and no gap. This is PET-MAD's structure.", "Relaxed GaP: space group F-43m, 2 atoms in the primitive cell, 20.22 Å³ per atom, 4.14 g/cm³", "{\"group\": \"F-43m\", \"cell\": {\"a\": 5.448}, \"sites\": [[\"Ga\", \"4a\", 0, 0, 0], [\"P\", \"4c\", 0.25, 0.25, 0.25]]}", "Neighbours: Ga has 4 P at 2.36 Å [GaP₄ tetrahedron]. P has 4 Ga at 2.36 Å. The shortest Ga–Ga distance is 3.85 Å.", "PET-MAD | r²SCAN | F-43m | 20.22 | −0.521 | −450 | −8", "PET-OMATPES | r²SCAN | F-43m | 20.24 | −0.518 | −458 | −6", "PET-OMat | PBE | F-43m | 20.87 | −0.421 | −370 | −6", "MACE-MPA-0 | PBE | F-43m | 20.88 | −0.431 | −374 | −8", "Each potential's energies are on its own scale. It relaxed the elements too, and the listed phases that were likeliest to compete: one compound of another formula and one other structure of this formula. In PET-MAD the energy above these competing phases is −450 meV per atom, which is the height above the mixture.", "In each potential, the lowest mixture is 67% GaP₃ (structure by analogy, space group R-3m) and 33% elemental Ga (space group Cmce), by atoms. In each potential, the formula's lowest other listed structure is GaP (from the Materials Project, space group P6_3mc).", "Relaxing the crystal took 2 steps in PET-MAD, 2 steps in PET-OMATPES (from PET-MAD's result), 3 steps in PET-OMat and 2 steps in MACE-MPA-0."]}, "run_times": {"this_calculation": ["The learned potentials MACE-MPA-0, PET-MAD, PET-OMat and PET-OMATPES, relaxation in each, 7 runs: from 12 s (2 atoms) to 24 s (8 atoms) on 4 vCPUs, summing to 2.4 min."]}}